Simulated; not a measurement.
{"formula": "C7H15NO4", "space_group": "P2_1", "property": "effective masses", "method": {"name": "r²SCAN+rVV10 without spin–orbit coupling or phonons, as the bare bands' conductivity masses, averaged over each edge's carriers at 300 K", "program": "The DFT code and BoltzTraP2 26.3.1"}, "notes": ["A carrier's mass is the harmonic mean over directions.", "The distance to the next band is the least at one k-point, among the states within 0.1 eV of the edge.", "A density-of-states mass gives the effective density of states at 300 K, and can lie under the conductivity mass where a band isn't parabolic.", "Values are capped at 50 mₑ. A heavier mass is only rough, and the interpolation's noise can make it far too light.", "Coordinates of k are in the reciprocal axes of the conventional cell.", "The remaining notes are on the crystal's structure and ground state.", "In a crystal of molecules, the gap in r²SCAN+rVV10 was typically 35 to 45% narrower than by G₀W₀ in our tests."], "caution": "Some of these results are doubtful; see the notes after them.", "structure": {"cell": {"a": 5.966, "b": 7.05, "c": 9.842, "beta": 105.64}, "sites": [["C", "2a", 0.0173, 0, 0.2238], ["C", "2a", 0.1152, 0.3451, 0.2849], ["C", "2a", 0.1278, 0.9239, 0.7813], ["C", "2a", 0.1745, 0.3069, 0.4437], ["C", "2a", 0.2041, 0.1905, 0.0774], ["C", "2a", 0.374, 0.1584, 0.4694], ["C", "2a", 0.4122, 0.1207, 0.3248], ["H", "2a", 0.0285, 0.1822, 0.5749], ["H", "2a", -0.0107, 0.9898, 0.3281], ["H", "2a", 0.0315, 0.2097, 0.0062], ["H", "2a", 0.1024, 0.8727, 0.2], ["H", "2a", 0.1462, 0.5274, 0.8542], ["H", "2a", 0.2374, 0.4503, 0.2644], ["H", "2a", 0.2334, 0.4394, 0.4998], ["H", "2a", 0.285, 0.064, 0.0482], ["H", "2a", 0.314, 0.3139, 0.0778], ["H", "2a", 0.3187, 0.0309, 0.5145], ["H", "2a", 0.3641, 0.732, 0.056], ["H", "2a", 0.4599, 0.9761, 0.3049], ["H", "2a", 0.4634, 0.7193, 0.6996], ["H", "2a", 0.4509, 0.1516, 0.813], ["H", "2a", 0.4665, 0.7101, 0.457], ["O", "2a", 0.0257, 0.7403, 0.5197], ["O", "2a", 0.1631, 0.084, 0.7331], ["O", "2a", 0.2686, 0.8349, 0.8761], ["O", "2a", 0.3859, 0.6929, 0.1533], ["N", "2a", 0.1794, 0.1628, 0.2225]], "relaxed_in": "r²SCAN+rVV10", "starting_structure": "a measured one from the Crystallography Open Database"}, "values": {"electron_mass_mₑ": 25, "electron_masses_by_direction_mₑ": {"at 17° from a": 22, "along b": 25, "at 17° from the normal to the ab plane": 28}, "electron_density_of_states_mass_mₑ": 20, "effective_density_of_conduction_states_at_300_K_per_cm3": 2.2e+21, "conduction_bottom_at": "near k = (0.36, 0, −0.51)", "distance_to_the_next_conduction_band_eV": 0.0, "hole_mass_mₑ": 49, "hole_masses_by_direction_mₑ": {"along b": 34, "at 7° from the normal to the bc plane": "over 50", "at 7° from c": "over 50"}, "hole_density_of_states_mass_mₑ": 24, "effective_density_of_valence_states_at_300_K_per_cm3": 2.9e+21, "valence_top_at": "zone-boundary point k = (0, 0, 0.5)", "distance_to_the_next_valence_band_eV": 0.0}, "ground_state": {"method": "r²SCAN+rVV10", "program": "dft", "energy_above_hull_meV_per_atom": 137, "magnetic_order": "none"}, "notes_on_the_results": {"notes": ["The conduction band comes within 0.02 eV of its bottom at a point near k = (0.43, 0.23, −0.51) too.", "Holes, whose edge lies at the zone-boundary point k = (0, 0, 0.5): 33.6 mₑ along b, 52 at 7° from the normal to the bc plane and 78 at 7° from c, with a harmonic mean of 48.5. Their density-of-states mass, with all bands and valleys, is 23.9 mₑ. At the edge's own wavevector, the next band lies 0.04 eV lower. Among the states within 0.1 eV of the edge, that vertical distance falls to zero.", "A check of the slopes at some points suggests that the interpolation makes the electrons about 8% too heavy."], "on_the_method": {"known_error": "We have no test on crystals of molecules or on bands as narrow as its electrons' and holes', whose masses depend strongly on the functional, and whose real carriers often hop as small polarons."}}, "run_times": {"this_property": ["r²SCAN+rVV10 single point with band energies, 5 runs (54 atoms, 24 k-points): from 7 s (bands at 1 k-point) to 54 s (bands at 320 k-points) on 16 vCPUs (AMD EPYC), summing to 2.5 min.", "BoltzTraP2, band interpolation and Boltzmann transport (54 atoms, 8 bands, 118 irreducible k-points): 3 s on 4 vCPUs (AMD EPYC).", "Together these used 40 vCPU-minutes."]}}